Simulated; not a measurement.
{"formula": "InP", "space_group": "F-43m", "property": "the band gap in LAK, TASK, mTASK or HLE17, semilocal stand-ins for a hybrid", "method": {"name": "a meta-GGA made for gaps, starting from the crystal as relaxed in r²SCAN+rVV10", "program": "VASP 6.6.1", "settings": {"functional": "TASK"}, "run_in": "TASK", "in_general": "Each meta-GGA is self-consistent on the ground state's structure and magnetic order, without spin–orbit coupling. In our tests against measured gaps, mean errors for s–p semiconductors and wide-gap insulators were: TASK +0.1 and −0.5 eV, mTASK +0.4 and +0.5, LAK −0.2 and −2.4, HLE17 −0.3 and −1.7, and r²SCAN −0.6 and −2.5. All were low for oxides with empty d shells, and TASK averaged −0.7 in oxides and fluorides. VASP gives the levels, and our own scripts find the band edges. Any check in GPAW calls Libxc through a wrapper of our own for LAK and HLE17, and makes some of its PAW files afresh."}, "values": {"band_gap_in_TASK_in_eV": 1.84, "excess_of_the_least_direct_gap_over_the_band_gap_in_TASK_in_eV": 0}, "structure": {"cell": {"a": 5.886}, "sites": [["In", "4a", 0, 0, 0], ["P", "4c", 0.25, 0.25, 0.25]], "relaxed_in": "r²SCAN+rVV10", "starting_structure": "a measured one from the Crystallography Open Database"}, "notes_on_the_results": {"notes": ["Band gap in TASK, by VASP, on the structure that r²SCAN+rVV10 gave: 1.84 eV, direct, at Γ.", "Band gap in r²SCAN+rVV10 itself, by our DFT code in the ground state: 1.06 eV, direct, at Γ."]}, "run_times": {"this_calculation": ["VASP, TASK ground state and band-edge search (2 atoms, 6×6×6 k-mesh): 29 s on 16 vCPUs (AMD EPYC)."]}}